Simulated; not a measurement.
{"formula": "YVO3", "space_group": "P2_1/c", "property": "effective masses", "method": {"name": "r²SCAN+U without spin–orbit coupling or phonons, as the bare bands' conductivity masses, averaged over each edge's carriers at 300 K", "program": "The DFT code and BoltzTraP2 26.3.1"}, "notes": ["A carrier's mass is the harmonic mean over directions.", "The distance to the next band is the least at one k-point, among the states within 0.1 eV of the edge.", "The moments are held in their order, which a real crystal may have lost at 300 K. Another order, even of nearly the same energy, can halve or double a heavy mass.", "These masses can depend strongly on the U, and with the same U two codes differed by a quarter in one of our tests. Real carriers in such a crystal may hop as small polarons, which are left out.", "Coordinates of k are in the reciprocal axes of the conventional cell.", "The remaining notes are on the crystal's structure and ground state.", "In our tests on oxides, the gap in r²SCAN with a U missed measured ones by 0.5 eV on average, and was about as often too wide as too narrow.", "r²SCAN+U can choose the wrong magnetic order, or give one to a crystal that really has none.", "With a U, an order of the d orbitals can distort a crystal far more than it really does."], "caution": "Some of these results are doubtful; see the notes after them.", "structure": {"cell": {"a": 7.526, "b": 5.284, "c": 5.652, "beta": 90.08}, "sites": [["Y", "4e", 0.2501, 0.0213, 0.4293], ["V", "2a", 0, 0, 0], ["V", "2b", 0.5, 0, 0], ["O", "4e", 0.0561, 0.1954, 0.6898], ["O", "4e", 0.2502, 0.6117, 0.5394], ["O", "4e", 0.4417, 0.185, 0.7016]], "relaxed_in": "r²SCAN+U (U = 1 eV on V)", "starting_structure": "a measured one from the Crystallography Open Database"}, "values": {"electron_mass_mₑ": 4.4, "electron_masses_by_direction_mₑ": {"at 11° from [101]": 3.1, "at 26° from c": 4.5, "along b": 7.7}, "electron_density_of_states_mass_mₑ": 4.8, "effective_density_of_conduction_states_at_300_K_per_cm3": 2.6e+20, "conduction_bottom_at": "zone-boundary point k = (0, 0.5, 0.5)", "distance_to_the_next_conduction_band_of_its_spin_eV": 0.14, "hole_mass_mₑ": 8.5, "hole_masses_by_direction_mₑ": {"along c": 3.4, "along b": 33, "along a": 34}, "hole_density_of_states_mass_mₑ": 12, "effective_density_of_valence_states_at_300_K_per_cm3": 1.1e+21, "valence_top_at": "zone-boundary point k = (0, 0, 0.5)", "distance_to_the_next_valence_band_of_its_spin_eV": 0.03}, "ground_state": {"method": "r²SCAN+U", "program": "dft", "energy_above_hull_meV_per_atom": 0, "magnetic_order": "antiferromagnetic"}, "notes_on_the_results": {"notes": ["HSE06 puts the valence top at zone-boundary point k = (0, 0.5, 0.5), so the holes' masses may differ from these.", "The gap of these bands, 1.34 eV, is well under HSE06's, 2.80, but HSE06 can overstate the gaps of such compounds, so either may be the nearer.", "The remaining notes are on the crystal's structure and ground state.", "The crystal's structure is within 0.1 Å of space group Pnma.", "The crystal's relaxation began in space group Pnma with 20 atoms in the primitive cell, and didn't keep that symmetry."], "on_the_method": {"known_error": "We have no test on magnets or on bands as narrow as its electrons' and holes', whose masses depend strongly on the functional and the U, and whose real carriers often hop as small polarons."}}, "run_times": {"this_property": ["r²SCAN+U single point with band energies, 5 runs (20 atoms, 160 k-points, spin-polarised): from 95 s (bands at 268 k-points) to 3.8 min (bands at 320 k-points) on 16 vCPUs (Intel Xeon), summing to 15 min.", "BoltzTraP2, band interpolation and Boltzmann transport (20 atoms, 12 bands, 641 irreducible k-points): 20 s on 4 vCPUs (AMD EPYC).", "Together these used 4.1 vCPU-hours."]}}